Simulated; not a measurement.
{"formula": "Cs2Au2P2S6", "space_group": "C2/m", "property": "Mössbauer parameters", "of": {"nucleus": "197Au"}, "method": {"name": "r²SCAN+rVV10", "program": "dft", "known_error": "Those of linear gold(I) were 11 to 38% too small, and those of square-planar gold(III) up to 1.9 mm/s off, most of all where the measured one is near zero."}, "notes": ["Spin–orbit coupling is left out, which can move the gradients at and beside Au. In our tests it moved some heavy elements' by next to nothing, and Bi's in Bi₂Se₃ by over half.", "The line was fitted to shifts from −1.47 to +2.45 mm/s, so one outside that range may be further off.", "The remaining notes are on the crystal's structure and ground state.", "The gap in r²SCAN+rVV10 is typically 20 to 30% too narrow, by our tests."], "values": {"sites": {"Au": {"isomer_shift_mm_per_s": null, "quadrupole_splitting_mm_per_s": -5.73, "Vzz_1e21_V_per_m2": -54.0, "asymmetry": 0.07, "Vzz_axis": "towards a neighbouring S"}}}, "structure": {"cell": {"a": 12.505, "b": 7.084, "c": 7.908, "beta": 112.01}, "sites": [["Cs", "4i", 0.2063, 0, 0.732], ["Au", "4g", 0, 0.2545, 0], ["P", "4i", 0.4708, 0, 0.3462], ["S", "4i", 0.3007, 0, 0.2289], ["S", "8j", 0.0528, 0.2568, 0.3112]], "relaxed_in": "r²SCAN+rVV10", "starting_structure": "a calculated one, made by putting other elements into a structure from the Materials Project or the Crystallography Open Database and relaxing it with the learned potential PET-OMat"}, "ground_state": {"method": "r²SCAN+rVV10", "program": "dft", "energy_above_hull_meV_per_atom": 0, "magnetic_order": "none"}, "notes_on_the_results": {"notes": ["The parameters are for atoms at rest. Velocities are for the γ ray of 77.3 keV. The splitting has the sign of eQVzz, for the ground level's tabulated quadrupole moment Q of +547 mb (Stone, IAEA, INDC(NDS)-0833, 2021).", "At Au the isomer shift comes out as +2.57 mm/s.", "By Löwdin's projections in the DFT code, Au's d orbitals hold 9.67 electrons, and dxy + dx²−y² − (dxz + dyz)/2 − dz² is +0.25, with z along the axis of Vzz. These counts move charge from anions to cations, so they compare only between sites with like neighbours, and to about 0.03 electron. A positive imbalance makes Vzz more positive, but uneven p orbitals, which aren't counted, often outweigh it.", "The isomer shift is against a source in Pt, from the density at the nucleus by a straight line that is fitted to the measured shifts of 12 sites. It misses those by nearly a fifth of their range, so the shift isn't given as a value."]}, "run_times": {"this_property": ["r²SCAN+rVV10 single point with electric field gradients (12 atoms, 135 k-points): 38 s on 4 vCPUs (Intel Xeon).", "r²SCAN+rVV10 single point (12 atoms, 135 k-points): 12 s on 16 vCPUs (AMD EPYC).", "Together these used 5.7 vCPU-minutes."]}}